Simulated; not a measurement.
{"step": "Al(CH3)2Cl* → Al(CH3)Cl* + CH3*", "covered_by": "CO*, 12 in the cell, or 11.2 a nm²", "face": "RuAl(100)", "about": "Part of a network of reactions for the thermal atomic layer deposition of RuAl on itself. The slab was cut from the crystal at rev-vdW-DF2's lattice (a = 2.993 Å), and is 8.8 Å thick, with its lowest 57% of atoms held and Al outermost. In rev-vdW-DF2 it had the lowest surface energy of 8 endings of 5 low-index faces that aren't polar, each in its smallest cell, at chemical potentials midway between those of the film's equilibria with its two neighbouring solids. In rev-vdW-DF2's tests of this slab with Cl, CO and an adatom, a finer k-mesh than the energies' moved an energy of adsorption by up to 0.02 eV (0.9%), a wider cell (where the site was the same) by 0.02 eV (0.9%), and more held layers by 0.02 eV (1.2%), where the percentages are of those energies' mean size.", "method": "Plane-wave PAW DFT in our DFT code. rev-vdW-DF2 made the structures and vibrations, from starts that learned potentials proposed, and r²SCAN+rVV10, optB88-vdW and RPBE are single points on those structures. optB88-vdW is close kin to rev-vdW-DF2, so their agreement shows little. RPBE has no dispersion, so it binds large fragments too weakly, to the slab and to each other. A star marks what is adsorbed. Energies are electronic, with no zero-point energy unless they say so. PET-MAD ran with D3 dispersion. The slab is Al48Ru36, with its lowest 48 atoms held, in a cell of 1.07 nm² by 27.5 Å, with a dipole correction. Its k-mesh is 2×2 shifted for structures and 3×3 for energies, which are extrapolated from a Gaussian smearing of 0.2 eV. Each energy had a search for lower electronic states. rev-vdW-DF2's also tested for a magnet, and the other methods have spin only where it found one. In a bond or a structure the slab's atoms are marked (s) and the layer's (l), and z is from the slab's highest atom under the layer alone. Atoms count as bonded within 1.22 times the sum of their covalent radii plus 0.1 Å, and hollows of different stacking aren't told apart. Wavenumbers are with the slab held still, so by the reduced mass the stretch of a bond to one of its atoms is too low, by up to about half where that atom is much the lighter. The layer is held still too, so the stretch of a heavy atom's bond to one of its light atoms can be several times too low. The layer's copies are spectators, and whatever the equation names is added to them. Every structure has that same count, which stay whole on the slab but are arranged anew, and its energy is taken against the layer alone, as its own search arranged it, which needn't be the lowest way. What is added can squeeze the spectators into the rest of a small cell, which can cost more than on a wide face at this coverage. Only a metal atom that is added, bare or in a complex, may bond to spectators, and not if one of its ligands is their like. Any other bond to one counts as another species, and so as another step. Whether such a layer would form, or last at a process's temperature, isn't tested here. Each reactant and product is at its lowest found, in a cell of its own with the whole layer. But Al(CH3)2Cl* was sought by landing the free molecule, so a lower form may lie behind a barrier. A path may pass through such a form, and the values still count from the given one.", "the_layer_alone_in_rev-vdW-DF2": {"copies_by_their_bonds": {"C to 1 Al": 12}}, "search": "The learned potential PET-MAD began 18 scans and 40 guesses with the bonds half made, tried tops in 112 further arrangements of the spectators, and refined the lowest. DFT tried 2 of its lowest paths, and a lower one may exist. Moves between sites, of the spectators too, are taken to be faster than the step.", "known_errors": ["Against 15 barriers of small molecules on Ru, Rh, Ir and NiAl, derived from measurements (three are those of functionals that match molecular beams, one of them RPBE), the mean absolute error was 0.41 eV (46% of the mean size) in rev-vdW-DF2, 0.50 (55%) in r²SCAN+rVV10, 0.35 (39%) in optB88-vdW and 0.16 (18%) in RPBE. On average rev-vdW-DF2 put the 7 from the gas 0.56 eV (77%) too low, the 5 splittings on the surface 0.29 eV (31%) too low and the 3 recombinations 0.28 eV (22%) too high. In rev-vdW-DF2, 29 differences between them of over 0.2 eV (0.87 on average) were 58% off, and 86% had the right sign. So rev-vdW-DF2 missed our pass mark (0.2 eV and 25%, with differences under 50% off and 85% right in sign). RPBE met it. Trends between faces are barely tested. No measured case had a halogen, a precursor or a large ligand, or was on Mo or a silicide.", "In all 26 whole reactions that were checked against tabulated enthalpies (of metal halides, carbonyls and RuO₄), all four methods put the way from the gaseous precursor to the film too far uphill, by a mean 1.6 to 1.9 eV a molecule (47% to 57% of the mean size). Their spread doesn't show this error, and how it's shared among the steps is unknown.", "That check is of clean faces. Among spectators only two values were checked, water's binding among O on Ru and CO's barrier to burning among O on Rh (with 0.44 of a layer, against the measured 0.5), and the mean absolute error was 0.18 eV (20% of the mean size) in rev-vdW-DF2, 0.33 (37%) in r²SCAN+rVV10, 0.18 (21%) in optB88-vdW and 0.27 (30%) in RPBE. These are too few for a pass.", "A lower arrangement may exist. A fragment that is no step's reactant has seldom had such a start.", "Of 161 random states and tops on covered faces, a search twice as long from another seed found one lower by over 0.1 eV for 29 (18%), by 1.12 eV at most, and only a higher one for 25. It found one for 1 of the 2 that had none.", "In 14 random cases with no spin in the narrower cells, VASP's r²SCAN+rVV10 gave the saddles' heights over their two ends within 0.008 eV of this program's on average (1.0% of their mean size), and 0.04 eV at worst."], "outcome": "On the lowest proposed path DFT found no saddle, and its start relaxed straight to the products. The top is no stationary point: DFT relaxed it with its reacting coordinates held where PET-MAD's path was highest, and with springs on any other bond within the adsorbate that was about to part.", "top_above_the_reactants_eV": {"covered": {"rev-vdW-DF2": 3.3, "r²SCAN+rVV10": 2.92, "optB88-vdW": 3.88, "RPBE": 6.1, "range": "3.18 eV, 79% of their mean size (0.96 eV without RPBE)"}, "clean": {"rev-vdW-DF2": 0.88, "r²SCAN+rVV10": 1.2, "optB88-vdW": 0.81, "RPBE": 0.79}}, "top_above_the_free_molecule_eV": {"covered": {"rev-vdW-DF2": 2.99, "r²SCAN+rVV10": 2.58, "optB88-vdW": 3.42, "RPBE": 6.22, "range": "3.64 eV, 96% of their mean size (0.84 eV without RPBE)", "signs": "agree"}, "clean": {"rev-vdW-DF2": -0.9, "r²SCAN+rVV10": -0.75, "optB88-vdW": -0.98, "RPBE": -0.1}}, "rates": {"about": "By transition-state theory, at kT/h over the highest in free energy of the top and the two sides, with no tunnelling, diffusion or count of equivalent paths. Where two fragments meet, a constant is per site, and is to be multiplied by both coverages. The adsorbate's atoms vibrate harmonically on a rigid slab, with imaginary modes and those under 50 cm⁻¹ raised to that, which understates the entropy of what is loosely bound. They leave out the layer's own vibrations and the entropy of its arrangements. The products apart have no energy here, so no rise to them is counted.", "°C": [200, 300, 400], "forward": {"rev-vdW-DF2_zero_point_change_to_the_top_eV": 0.05, "rev-vdW-DF2_prefactor_over_the_top_at_300_°C_per_s": "5.0e+09", "log10_rate_constant_per_s": {"rev-vdW-DF2": [-25.9, -19.8, -15.5], "r²SCAN+rVV10": [-21.9, -16.4, -12.6], "optB88-vdW": [-32.1, -24.9, -19.8], "RPBE": [-55.7, -44.4, -36.4], "range": [33.8, 28.0, 23.8], "range_without_RPBE": [10.2, 8.5, 7.2]}}, "from_the_gas": {"about": "Of an ideal gas that is trapped at every collision, and then either leaves or takes this step, on 15 sites a nm². It assumes a free way to where the path begins, which may be a ready hole in the layer, so the real chance may be orders of magnitude lower.", "collisions_per_site_and_s_at_10_Pa": [8400.0, 7600.0, 7000.0], "log10_chance_per_collision_if_the_way_in_is_free": {"rev-vdW-DF2": [-40.1, -34.3, -30.2], "r²SCAN+rVV10": [-35.6, -30.6, -27.0], "optB88-vdW": [-44.6, -38.0, -33.3], "RPBE": [-74.5, -62.7, -54.3], "range": [38.9, 32.1, 27.3], "range_without_RPBE": [9.0, 7.4, 6.3]}}}, "in_rev-vdW-DF2": {"apart": {"Al(CH3)2Cl*": "it lies clear of the slab", "CH3*": "C to 1 Al"}, "along_the_path": {"top": {"eV_against_the_top_on_the_structures_mesh": 0.0, "parting_Al1–C6_Å": 3.32, "bonded": "C to 1 Al; Al to a spectator's C; Al to a spectator's O"}, "after": {"eV_against_the_top_on_the_structures_mesh": 0.0, "parting_Al1–C6_Å": 2.86, "bonded": "C to 1 Al; Al to a spectator's C"}}, "at_the_top": {"bonds_to_the_slab_Å": {"C6–Al(s)": [2.0]}, "own_bonds_Å": {"Al1–C2": 1.95, "Al1–Cl10": 2.18}, "bader_charge_e": 0.18, "bader_charges_e": {"Al1": 2.29, "C2": -0.7, "C6": -0.7, "Cl10": -0.77}, "work_function_eV": {"the_layer_alone": 5.19, "with_it": 5.47}, "wavenumbers_cm-1": "45 83 103 135 146 182 195 222 275 282 371 435 478 590 647 659 677 732 1167 1183 1398 1404 1408 1422 2928 2955 3008 3022 3030 3057", "to_the_nearest_spectators_Å": ["Al1–C(l) 2.06", "Al1–O(l) 1.97", "H8–C(l) 2.61", "C6–O(l) 2.69"], "structure_Å": "Al1 0.00 0.00 2.96; C2 -1.26 0.27 4.42; H3 -1.53 1.33 4.54; H4 -0.74 -0.04 5.34; H5 -2.18 -0.31 4.30; C6 0.76 3.14 2.19; H7 1.42 2.32 2.49; H8 -0.28 2.83 2.42; H9 1.02 3.97 2.86; Cl10 1.90 0.47 3.92; Al(s) 1.07 3.38 0.23; C(l) 0.26 -0.52 0.98; O(l) -0.74 -1.37 1.76; C(l) -2.85 3.01 2.03; O(l) 3.42 3.48 2.08"}}, "notes": ["Al(CH3)2Cl* is bound differently on the clean face (Al to 4 Al and 1 Ru; C to 1 Al; Cl to 1 Al), so the two faces' values are of unlike states.", "The two faces' tops are bound in unlike ways, so their difference includes a change of path.", "In RPBE the reactant lies above the free molecule at this structure, so barriers and rates from that state mean little there."], "run_times": ["a search for a fragment's layers with the learned potential PET-MAD (132 atoms): 3,800 s on 16 vCPUs (AMD EPYC).", "anneals by molecular dynamics, and relaxations with a learned potential, and not DFT (108 atoms): 190 s on one shared H100.", "relaxations with a learned potential, and not DFT (108 atoms): 2 s on one shared H100.", "rev-vdW-DF2 relaxation of a slab in our DFT code, 5 runs (108 atoms): 61 to 206 s each on 16 vCPUs (AMD EPYC, Intel Xeon).", "rev-vdW-DF2 single point on a slab in our DFT code, with a search for lower electronic states, 4 runs (108 to 118 atoms): 46 to 570 s each on 16 vCPUs (AMD EPYC, Intel Xeon).", "a search for a fragment's poses with the learned potential PET-MAD (94 atoms): 673 s on 16 vCPUs (AMD EPYC).", "a search for a step's saddles with the learned potential PET-MAD, 2 runs (94 to 118 atoms): 2,066 to 3,995 s each on 16 vCPUs (AMD EPYC).", "a search for a fragment's poses among spectators with the learned potential PET-MAD (118 atoms): 1,653 s on 16 vCPUs (Intel Xeon).", "rev-vdW-DF2 search for a saddle and its ends in our DFT code, with the learned potential PET-MAD choosing the steps (118 atoms): 2,266 s on 16 vCPUs (Intel Xeon).", "r²SCAN+rVV10 single point on a slab in our DFT code, with a search for lower electronic states, 2 runs (108 to 118 atoms): 170 to 197 s each on 16 vCPUs (AMD EPYC, Intel Xeon).", "optB88-vdW single point on a slab in our DFT code, with a search for lower electronic states, 2 runs (108 to 118 atoms): 83 to 95 s each on 16 vCPUs (Intel Xeon).", "RPBE single point on a slab in our DFT code, with a search for lower electronic states, 2 runs (108 to 118 atoms): 40 to 86 s each on 16 vCPUs (AMD EPYC, Intel Xeon).", "rev-vdW-DF2 force constants of an adsorbate by finite differences in our DFT code, 2 runs (118 atoms): 396 to 608 s each on 16 vCPUs (AMD EPYC)."]}